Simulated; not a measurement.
{"formula": "C20H20F6PS12", "space_group": "P1", "property": "optical response and colour of a metal", "method": {"name": "r²SCAN+rVV10", "program": "dft", "known_error": "In our tests on 21 metals, its reflectance near 633 nm missed the measured one by 4 percentage points in the median, but by 19 to 28 in copper, TiN and AuAl₂, and in an earlier test by 38 in VN."}, "notes": ["The spectrum is that of independent particles, without local fields or spin–orbit coupling. The free electrons' damping isn't calculated, but taken as 0.1 eV. The transitions between bands are smeared by 0.1 eV, and their lifetimes, which would smooth peaks and dips, are left out.", "A reflectance is a flat surface's at normal incidence, and the colour is that of its mirror reflection in daylight. They and ε are means over polarisations. The film is free-standing and has that mean ε, and the sunlight is AM1.5G. The sphere is far smaller than the wavelength, and a value for a range is a mean over photon energy.", "The lowest plasmon is taken as the first energy at which ε₁ rises through zero with an ε₂ under 2, or under 5 if that zero is sharp. The strongest peak of energy loss can lie far higher."], "caution": "Some of these results are doubtful; see the notes after them.", "values": {"unscreened_plasma_energy_of_free_electrons_eV": 0.68, "least_unscreened_plasma_energy_over_polarisations_eV": 0.03, "polarisation_of_plasmon_and_onset": "in the direction in which the crystal conducts best", "lowest_plasmon_eV": 0.59, "interband_onset_eV": 2.77, "width_of_clear_window_above_plasmon_eV": 2.17, "reflectance_percent": {"450 nm": 15, "550 nm": 13, "633 nm": 10, "650 nm": 10}, "permittivity_at_633_nm": {"ε1": 3.9, "ε2": 0.09}, "interband_ε2": {"0.5 eV": 0.9, "0.75 eV": 1.1, "1 eV": 0.03, "1.25 eV": 1.7, "1.5 eV": 1.4, "2 eV": 0.09, "3 eV": 1.7, "5 eV": 1.4}, "colour_CIELAB": {"L*": 42, "a*": -2, "b*": -5, "C*": 5}, "sunlight_absorbed_by_an_opaque_piece_percent": 87, "daylight_through_a_10_nm_film_percent": 92, "width_of_hyperbolic_range_eV": 0.2, "absorption_of_a_small_sphere_in_water_um2_per_um3": {"400 to 700 nm": 3.5, "700 to 1350 nm": 2.3}, "mean_interband_ε2_from_800_to_2500_nm": 1.2}, "structure": {"cell": {"a": 6.586, "b": 8.54, "c": 13.896, "alpha": 104.3, "beta": 92.86, "gamma": 109.76}, "sites": [["C", "1a", 0, 0, 0], ["C", "1a", 0.0039, 0.9, 0.077], ["C", "1a", 0.1096, 0.0278, 0.8119], ["C", "1a", 0.1411, 0.1181, 0.647], ["C", "1a", 0.1979, 0.4885, 0.0264], ["C", "1a", 0.2046, 0.152, 0.5597], ["C", "1a", 0.229, 0.9414, 0.132], ["C", "1a", 0.2201, 0.2142, 0.3882], ["C", "1a", 0.3621, 0.5049, 0.8648], ["C", "1a", 0.3797, 0.4535, 0.0386], ["C", "1a", 0.3991, 0.1781, 0.406], ["C", "1a", 0.4133, 0.5378, 0.7758], ["C", "1a", 0.4303, 0.6395, 0.6152], ["C", "1a", 0.4636, 0.73, 0.3409], ["C", "1a", 0.5693, 0.7514, 0.4465], ["C", "1a", 0.6219, 0.6169, 0.6328], ["C", "1a", 0.6306, 0.801, 0.2756], ["C", "1a", 0.6982, 0.6339, 0.4445], ["C", "1a", 0.7673, 0.9435, 0.9496], ["C", "1a", 0.929, 0.0658, 0.7943], ["H", "1a", 0.0643, 0.1391, 0.0366], ["H", "1a", 0.0889, 0.4953, 0.0815], ["H", "1a", 0.1737, 0.2455, 0.3216], ["H", "1a", 0.2164, 0.8775, 0.1917], ["H", "1a", 0.3109, 0.0805, 0.1655], ["H", "1a", 0.3337, 0.8969, 0.0821], ["H", "1a", 0.3476, 0.7974, 0.3478], ["H", "1a", 0.3672, 0.5927, 0.306], ["H", "1a", 0.4388, 0.4268, 0.1046], ["H", "1a", 0.5179, 0.175, 0.3551], ["H", "1a", 0.5479, 0.7949, 0.204], ["H", "1a", 0.5954, 0.4986, 0.4113], ["H", "1a", 0.6655, 0.9659, 0.0074], ["H", "1a", 0.6746, 0.8865, 0.4813], ["H", "1a", 0.7051, 0.8064, 0.9085], ["H", "1a", 0.7316, 0.9365, 0.3114], ["H", "1a", 0.7371, 0.7269, 0.2594], ["H", "1a", 0.8296, 0.6666, 0.3997], ["H", "1a", 0.8996, 0.9339, 0.131], ["H", "1a", 0.9259, 0.7608, 0.0399], ["P", "1a", 0.8233, 0.34, 0.2155], ["S", "1a", 0.0548, 0.2176, 0.4811], ["S", "1a", 0.1295, 0.5216, 0.9135], ["S", "1a", 0.1835, 0.9566, 0.9103], ["S", "1a", 0.2442, 0.5896, 0.6987], ["S", "1a", 0.2927, 0.0538, 0.7246], ["S", "1a", 0.3401, 0.7037, 0.5175], ["S", "1a", 0.4462, 0.1381, 0.5193], ["S", "1a", 0.5273, 0.4445, 0.9391], ["S", "1a", 0.6531, 0.5308, 0.7316], ["S", "1a", 0.7242, 0.0676, 0.8679], ["S", "1a", 0.8385, 0.6565, 0.5652], ["S", "1a", 0.9032, 0.1364, 0.6883], ["F", "1a", 0.0537, 0.3163, 0.1959], ["F", "1a", 0.5939, 0.3647, 0.2351], ["F", "1a", 0.7137, 0.1364, 0.207], ["F", "1a", 0.7537, 0.299, 0.0961], ["F", "1a", 0.8919, 0.3804, 0.335], ["F", "1a", 0.9357, 0.5441, 0.224]], "relaxed_in": "r²SCAN+rVV10", "starting_structure": "a measured one from the Crystallography Open Database"}, "ground_state": {"method": "r²SCAN+rVV10", "program": "dft", "energy_above_hull_meV_per_atom": 146, "magnetic_order": "none"}, "notes_on_the_results": {"notes": ["The free electrons' plasma energy is 0.68 eV (1.2 along b, 0.2 nearly perpendicular to the bc plane and 0.0 perpendicular to the ab plane). The plasmon is given for light polarised in the direction in which the crystal conducts best. With the transitions between bands, the lowest plasmon lies at 0.59 eV, where that polarisation's ε₁ rises through zero and ε₂, with the free electrons' part, is 1.5.", "Up to 8 eV, the mean ε₂ of the transitions between bands has 6 peaks, of which the lowest in energy and the most prominent are 1.7 at 0.6 eV, 3.2 at 1.4 eV, 2.1 at 2.9 eV and 1.9 at 4.7 eV. For light polarised in the direction in which the crystal conducts best, the ε₂ of the transitions between bands first reaches 1 at 2.77 eV. It stays under 1 from the plasmon up to 2.77 eV, which is a clear window of 2.17 eV.", "At 633 nm, depending on the polarisation, the reflectance runs from 6 to 14%, a contrast of 8 points.", "Between 0.5 and 5 eV, a small sphere of it in water absorbs with its most prominent peak at 1.52 eV, where its cross-section for each volume is 9.6 μm² per μm³ and ε is −0.63 + 3.0i for the polarisation that absorbs most. By 5 eV that cross-section has risen further, to 15. The sphere's plasmon needs ε₁ near −3.5 and a small ε₂.", "From 0.3 eV, the lowest energy that is looked at, to 0.50 eV the crystal is hyperbolic: ε₁ is negative for one polarisation and positive for another, and in both larger in size than ε₂. The loss matters least at 0.33 eV, where ε is −7.5 + 3.4i at 6° from b and 6.3 + 0.19i nearly perpendicular to the ab plane. Its upper end is set by the negative ε₁, and just beyond it ε is −1.2 + 1.3i at 11° from b.", "Its free electrons move almost only along one direction. Such a metal often opens a gap by a Peierls distortion, which needs a larger cell or less symmetry than the relaxation allows.", "The remaining notes are on the crystal's structure and ground state.", "The ground state's Fermi level lies about 0.7 eV above a gap of about 0.4 eV, with 3 electrons between them for every 59 atoms, and about 0.1 eV below a gap of about 1.5 eV, with 1 hole between them for every 59 atoms."]}, "run_times": {"this_property": ["r²SCAN+rVV10 single point with independent-particle optics (59 atoms, 100 k-points, 50-point k-mesh for the optics, 335 bands, k·p interpolation between the k-points): 7.0 min on 16 vCPUs (Intel Xeon)."]}}